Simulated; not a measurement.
{"film": "amorphous Ga₂O₃", "defect": "an oxygen vacancy", "method": "Plane-wave PAW DFT in VASP 6.6.1, with the potentials In_d, Ga_d_GW, Zn, O and H, at 450 eV, in a periodic amorphous cell of about 72 metal atoms, made self-consistent at the one k-point (¼, ¼, ¼). Each run begins with a rough one in PBEsol, which in a charged cell gives a BRMIX warning, as it starts from neutral atoms. Every run is a single point at a structure that r²SCAN relaxed in our DFT code, in a cell that a learned potential had quenched. A defect's structure is a minimum from a search about one site. It needn't be the lowest there, nor its charge the stable one. The cell has one defect for about 100 O, and a uniform background cancels any charge. Its O are matched to the perfect film's by the least movement, which also names any vacant site, and a distance from the defect is from the nearest of that site and its H. The O K edge is the absorption of X-rays by one O's 1s electron, in the dipole approximation, as the mean of three polarisations. The cell is made self-consistent, without spin, with a whole 1s electron or half of one taken from that O and from the cell, in the meta-GGA r²SCAN or LAK. With that density held, the empty levels are found at four special k-points. A line's energy is its level, plus the cost in total energy of the whole hole in the same functional, plus one constant for each method, which puts crystalline ZnO's highest peak at 537.6 eV, the median of seven published spectra, which span 1.1 eV. Lines are Gaussians, 1 eV wide at half height, and there are no vibrations or excitations of a second electron. Everything is for 528 to 548 eV. The edge is where the cross-section first reaches 0.25 Mb, the mean energy is weighted by it, and a peak is a maximum that stands out by 3% of the highest. An initial-state shift is the depth of r²SCAN's 1s level with no hole, less the mean in the perfect cell. For that, the levels of the half of the atoms that lie furthest from the defect are aligned with the perfect cell's. The O is the hydroxyl's, or at a vacancy the one within 4 Å whose level the vacancy changes most, up or down. It's compared with the O at the same site of the perfect film. A film's spectrum would be the mean over all its O. The initial-state shifts aren't corrected for the charged defect's periodic images or background. In, Ga and Zn count as bonded to O within 2.65, 2.35 and 2.5 Å, and to H within 2.45, 2.2 and 2.25, and H to O within 1.3.", "film's_making": "The film is modelled by 8 cubic, periodic and stoichiometric cells of 180 atoms, with no surface and no hydrogen of their own. A learned potential cooled each from a melt, at 10 K/ps from 1,900 to 700 K, at no pressure. r²SCAN relaxed the cells to zero pressure, though a cube keeps a shear stress of about 1 GPa, and aged them: it put a vacancy (neutral, and +2) or a proton at each O, or a hydride beside each metal atom, relaxed, undid that and relaxed again, and kept any form that was over 0.04 eV lower with no O–O or metal–metal bond. A wider search can still find lower ones. A sputtered or ALD film isn't made so, and its structure may differ.", "known_errors": "At three sites in r²SCAN with a whole hole, a 3×3×3 mesh in place of the four k-points changed the cross-section by 1% on average, and moved the edge and peaks by at most 0.1 eV, though a faint peak can come or go. No larger cell was tried, and no second code has repeated a spectrum.", "lab_check": "Six measured peaks of crystalline β-Ga₂O₃, In₂O₃ and Mg(OH)₂ were compared with our nearest ones. On the scale that we had fixed beforehand, from the highest peaks of ZnO and MgO, r²SCAN's with a whole hole were 1.0 eV off on average, or 30% of the peaks' spacing, which misses our bar of 15%. That matched different peaks of MgO, so after seeing the spectra we set the scale here on ZnO alone. On it the miss is 0.5 eV (15%) with a whole hole in either functional, which is no fresh test. Half a hole does as well on the oxides, but gives no separate first peak in the hydroxide. The heights weren't checked, and we found no measured spectrum of a film like these or of a defect.", "series": "O K edges: oxygen vacancies in amorphous Ga₂O₃", "cell": {"name": "cell 6, site 126", "atoms_with_no_defect": "Ga72 O108", "side_Å": 12.91, "film's_density_g/cm³": 5.26}, "charge": "+2", "metals_about_the_vacant_site_in_the_perfect_film": "Ga3", "atoms_within_4_Å_of_the_defect_or_described_below,_by_their_numbers_in_this_cell,_xyz_in_Å": "the vacant site: 0.00 0.00 0.00; O 118: 0.59 -0.08 -1.72; Ga 45: 1.19 1.43 -0.69; Ga 52: -0.50 -1.54 -1.55; Ga 49: -0.48 -0.93 2.33; O 122: 0.40 2.53 0.60; O 168: -2.23 -1.20 -0.99; O 78: -2.06 -0.21 1.84; O 136: 0.49 0.64 2.74; O 133: 0.75 -2.20 1.85; O 124: 0.50 -2.93 -0.90; Ga 60: -3.12 -0.19 0.35; O 123: 3.00 1.09 -0.48; O 148: -2.91 1.50 -0.33; O 163: 0.87 2.35 -2.22; Ga 28: -0.10 2.42 2.41; Ga 22: 0.76 0.65 -3.55; Ga 30: 0.05 -3.65 0.86; O 138: 3.21 -1.76 -0.99; O 103: -1.85 -3.41 0.77", "O": "atom 118", "is": "the most changed O within 4 Å", "neighbours_(and_how_many_O_each_metal_has)": "Ga at 1.83 Å (4 O), Ga at 1.92 Å (4 O), Ga at 1.98 Å (5 O)", "from_the_defect_Å": 1.82, "in_the_perfect_film": "Ga at 1.81 Å (4 O), Ga at 1.86 Å (5 O), Ga at 2.15 Å (5 O)", "moved_from_there_Å": 0.64, "initial-state_shift_in_r²SCAN_eV": 0.73, "of_which_the_change_from_the_perfect_film_eV": 1.28, "absorption_in_the_perfect_film": {"cross-section_in_Mb_at_every_0.5_eV_from_528_eV": {"r²SCAN, whole hole": "0.00 0.00 0.00 0.00 0.00 0.00 0.02 0.06 0.15 0.28 0.52 0.89 1.13 1.03 0.86 0.67 0.50 0.47 0.59 0.78 0.93 0.92 0.77 0.77 0.84 0.79 0.68 0.59 0.46 0.36 0.35 0.36 0.37 0.34 0.33 0.36 0.39 0.39 0.36 0.33 0.32", "r²SCAN, half a hole": "0.00 0.00 0.00 0.00 0.00 0.01 0.03 0.08 0.14 0.23 0.43 0.72 0.95 1.03 1.00 0.79 0.58 0.55 0.65 0.82 0.97 0.95 0.89 0.95 1.03 1.03 0.97 0.81 0.62 0.52 0.49 0.48 0.44 0.41 0.43 0.45 0.46 0.43 0.39 0.36 0.35", "LAK, whole hole": "0.00 0.00 0.00 0.00 0.00 0.00 0.02 0.07 0.16 0.30 0.53 0.88 1.08 0.97 0.81 0.63 0.47 0.48 0.60 0.75 0.88 0.86 0.75 0.78 0.83 0.74 0.63 0.56 0.45 0.37 0.35 0.36 0.36 0.33 0.33 0.35 0.37 0.37 0.34 0.32 0.31"}, "peaks_in_eV_(and_Mb)": {"r²SCAN, whole hole": "534.0 (1.13), 538.2 (0.96), 540.0 (0.84), 546.3 (0.39)", "r²SCAN, half a hole": "534.6 (1.04), 538.1 (0.98), 540.2 (1.04), 545.9 (0.46)", "LAK, whole hole": "534.0 (1.08), 538.2 (0.89), 539.9 (0.83), 546.3 (0.38)"}, "edge_eV": {"r²SCAN, whole hole": 532.4, "r²SCAN, half a hole": 532.55, "LAK, whole hole": 532.35}, "mean_energy_eV": {"r²SCAN, whole hole": 538.88, "r²SCAN, half a hole": 539.27, "LAK, whole hole": 538.87}}, "absorption_with_the_defect": {"cross-section_in_Mb_at_every_0.5_eV_from_528_eV": {"r²SCAN, whole hole": "0.00 0.00 0.00 0.00 0.00 0.00 0.00 0.03 0.10 0.21 0.58 1.04 1.18 1.13 0.88 0.71 0.68 0.68 0.70 0.72 0.77 0.82 0.83 0.80 0.66 0.52 0.49 0.50 0.48 0.47 0.43 0.35 0.30 0.31 0.35 0.40 0.41 0.37 0.33 0.34 0.37", "r²SCAN, half a hole": "0.00 0.00 0.00 0.00 0.00 0.00 0.00 0.02 0.09 0.25 0.46 0.66 0.95 1.09 1.02 0.95 0.89 0.80 0.74 0.75 0.88 0.95 0.99 1.03 0.91 0.75 0.71 0.65 0.61 0.60 0.52 0.42 0.38 0.41 0.47 0.50 0.46 0.41 0.39 0.41 0.41", "LAK, whole hole": "0.00 0.00 0.00 0.00 0.00 0.00 0.01 0.08 0.16 0.25 0.65 1.01 1.10 1.05 0.84 0.71 0.70 0.72 0.69 0.65 0.70 0.77 0.80 0.76 0.61 0.50 0.48 0.48 0.47 0.46 0.43 0.36 0.31 0.31 0.35 0.38 0.38 0.35 0.32 0.33 0.35"}, "peaks_in_eV_(and_Mb)": {"r²SCAN, whole hole": "534.1 (1.19), 538.9 (0.83), 545.8 (0.42)", "r²SCAN, half a hole": "534.5 (1.09), 539.4 (1.03), 545.4 (0.50)", "LAK, whole hole": "534.1 (1.10), 539.0 (0.80), 545.8 (0.39)"}, "edge_eV": {"r²SCAN, whole hole": 532.6, "r²SCAN, half a hole": 532.51, "LAK, whole hole": 532.5}, "mean_energy_eV": {"r²SCAN, whole hole": 538.76, "r²SCAN, half a hole": 539.19, "LAK, whole hole": 538.68}}, "change_from_the_perfect_film_eV": {"edge": {"r²SCAN, whole hole": 0.2, "r²SCAN, half a hole": -0.04, "LAK, whole hole": 0.15}, "mean energy": {"r²SCAN, whole hole": -0.12, "r²SCAN, half a hole": -0.08, "LAK, whole hole": -0.19}}, "run_times": ["r²SCAN ground state, with core levels and field gradients, in VASP, 2 runs (179 to 180 atoms): 647 to 747 s each on 16 vCPUs (AMD EPYC, Intel Xeon).", "r²SCAN single point with a core hole, and its absorption at that density, in VASP, 2 runs (179 to 180 atoms): 2,417 to 2,790 s each on 16 vCPUs (AMD EPYC, Intel Xeon).", "r²SCAN single point with half a core hole, and its absorption at that density, in VASP, 2 runs (179 to 180 atoms): 1,420 to 4,564 s each on 16 vCPUs (AMD EPYC, Intel Xeon).", "LAK single point with a core hole, and its absorption at that density, in VASP, 2 runs (179 to 180 atoms): 2,045 to 2,191 s each on 16 vCPUs (AMD EPYC, Intel Xeon).", "LAK ground state, with core levels and field gradients, in VASP, 2 runs (179 to 180 atoms): 567 to 905 s each on 16 vCPUs (Intel Xeon)."]}